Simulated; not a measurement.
{"formula": "BaGaB4O8(OH)·H2O", "space_group": "P-1", "property": "refractive index and optical absorption", "method": {"name": "r²SCAN by independent particles, moved to HSE06's gap, without excitons, local fields, phonons or spin–orbit coupling", "program": "dft", "known_error": "In our tests on 54 crystals with direct gaps over 1.2 eV, it missed the refractive index measured below the gap by 3% on average, while Abbe numbers were about a quarter too high, and absorption near the edge was often only half the measured."}, "notes": ["The onsets share the error of HSE06's gap. In our tests on 19 crystals other than halides to which it gave over 6 eV, HSE06 missed the measured gap, mostly an edge of absorption, by 0.65 eV on average, and was usually too narrow.", "The remaining notes are on the crystal's structure and ground state.", "The gap in r²SCAN is typically 20 to 30% too narrow, by our tests."], "structure": {"cell": {"a": 7.092, "b": 7.143, "c": 9.865, "alpha": 106.91, "beta": 91.11, "gamma": 119.21}, "sites": [["Ba", "2i", 0.0793, 0.2934, 0.2065], ["Ga", "2i", 0.3918, 0.9098, 0.1184], ["H", "2i", 0.1416, 0.3301, 0.5282], ["H", "2i", 0.152, 0.1066, 0.4706], ["H", "2i", 0.3786, 0.8253, 0.4042], ["B", "2i", 0.0632, 0.2513, 0.8556], ["B", "2i", 0.2993, 0.6002, 0.7941], ["B", "2i", 0.3741, 0.7619, 0.5902], ["B", "2i", 0.4421, 0.3664, 0.8454], ["O", "2i", 0.0893, 0.4311, 0.8208], ["O", "2i", 0.086, 0.1856, 0.446], ["O", "2i", 0.118, 0.8904, 0.1025], ["O", "2i", 0.2333, 0.2043, 0.856], ["O", "2i", 0.2471, 0.5945, 0.6471], ["O", "2i", 0.3164, 0.6969, 0.4422], ["O", "2i", 0.3664, 0.8247, 0.8987], ["O", "2i", 0.379, 0.6433, 0.1197], ["O", "2i", 0.4613, 0.028, 0.3281], ["O", "2i", 0.47, 0.5428, 0.8034]], "relaxed_in": "r²SCAN", "starting_structure": "a measured one from the Crystallography Open Database"}, "values": {"refractive_index_at_long_wavelengths": 1.6, "electronic_permittivity": 2.56, "refractive_index_at_589_nm": 1.61, "refractive_index_at_589_nm_by_polarisation": {"at 41° from c": 1.58, "at 22° from a": 1.61, "at 35° from b": 1.65}, "birefringence_at_long_wavelengths": 0.062, "birefringence_at_589_nm": 0.064, "abbe_number": 75, "onset_of_direct_absorption_at_1_per_μm_eV": 7.3, "onset_above_band_gap_eV": 0.46, "onset_of_direct_absorption_at_10_per_μm_eV": 8.27, "direct_absorption_at_589_nm_per_μm": 0, "efficiency_of_an_ideal_solar_cell_0.5_μm_thick_by_direct_absorption_percent": 0.0}, "ground_state": {"method": "r²SCAN", "program": "dft", "energy_above_hull_meV_per_atom": 1, "magnetic_order": "none"}, "notes_on_the_results": {"notes": ["Every transition is moved up by 1.16 eV, which makes the least direct gap 6.84 eV, as in HSE06. That is also its band gap.", "The transition across r²SCAN's least direct gap, at Γ, is forbidden or nearly so: its Kane energy 2|p|²/m is under 0.01 eV. The first transition at that point whose mean Kane energy is 1 eV or more lies 1.14 eV higher.", "Direct absorption that is under 1 per μm, but can still matter in a thick piece, begins at the least direct gap of 6.84 eV.", "Some polarisation reaches 1 per μm at 7.26 eV, and at 7.65 eV all of them do, a spread of 0.39 eV. The first polarisation lies at 8° from c and the last at 31° from b, 84° apart.", "Up to 14 eV, the mean ε₂, smoothed, has a peak of 2.7 at 10.9 eV."]}, "run_times": {"this_property": ["HSE06 single point with band energies (38 atoms, 18 k-points, bands at 6 k-points): 37 s on 16 vCPUs (AMD EPYC).", "r²SCAN single point with independent-particle optics, 2 runs (38 atoms, 48 k-points): 23 s (1 k-point for the optics, 79 empty bands) and 13 min (113 empty bands) on 16 vCPUs.", "Together these used 3.9 vCPU-hours."]}}